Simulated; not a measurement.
{"formula": "MgIn6Cl8", "space_group": "R-3", "property": "spin–orbit splittings at the band edges", "method": {"name": "r²SCAN with spin–orbit coupling", "program": "dft", "known_error": "In our tests on 11 semiconductors with no atom heavier than tellurium, r²SCAN's split-off energies were typically 5% under the measured ones (in Carrier and Wei, arXiv:cond-mat/0403409), while its gaps are usually too narrow, and its spin splittings have had only one test against measurement (Sakano et al., arXiv:1205.3005)."}, "notes": ["The bands, and so the gap, were made self-consistent with spin–orbit coupling, with no atom moved.", "The crystal has an inversion, which with time reversal keeps every level twofold, so no band's spins are split.", "Coordinates of k are in the reciprocal axes of the conventional cell.", "The remaining notes are on the crystal's structure and ground state.", "The gap of a halide in r²SCAN+rVV10 is typically 25 to 35% too narrow, by our tests."], "caution": "The crystal's structure or ground state is in some doubt; see the notes after the results.", "values": {"r²SCAN_gap_without_the_coupling_eV": 2.76, "r²SCAN_gap_with_the_coupling_eV": 2.73, "valence_top_at": "near k = (0.48, 0.13, 0.17)", "conduction_bottom_at": "near k = (0.42, 0.04, 0.13)", "valence_spin_splitting_meV": 0, "valence_spin_splitting_coefficient_α_eV_Å": 0, "conduction_spin_splitting_meV": 0, "conduction_spin_splitting_coefficient_α_eV_Å": 0}, "structure": {"cell": {"a": 9.291, "c": 17.165}, "sites": [["Mg", "3a", 0, 0, 0], ["In", "18f", 0.0094, 0.4036, 0.912], ["Cl", "6c", 0, 0, 0.2772], ["Cl", "18f", 0.0367, 0.7994, 0.9183]], "relaxed_in": "r²SCAN+rVV10", "starting_structure": "a calculated one from the Alexandria database"}, "ground_state": {"method": "r²SCAN+rVV10", "program": "dft", "energy_above_hull_meV_per_atom": 28, "magnetic_order": "none"}, "notes_on_the_results": {"notes": ["Without the coupling, neither edge is a threefold level that lies clear of the other bands, so no split-off energy is given.", "The remaining notes are on the crystal's structure and ground state.", "The crystal's relaxation moved far from the starting structure."]}, "run_times": {"this_property": ["r²SCAN single point, 2 runs (15 atoms): 5 s (3×3×3 k-mesh) and 27 s (108 k-points) on 4 vCPUs (Intel Xeon).", "r²SCAN single point with band energies (15 atoms, 3×3×3 k-mesh, bands at 48 k-points): 20 s on 16 vCPUs (Intel Xeon).", "r²SCAN single point with band energies (15 atoms, 3×3×3 k-mesh, bands at 17 k-points): 16 s on 4 vCPUs (Intel Xeon).", "r²SCAN+SOC single point with band energies (15 atoms, 3×3×3 k-mesh, with a search for the band edges over many further k-points): 14 s on 16 vCPUs (Intel Xeon).", "Together these used 12 vCPU-minutes."]}}